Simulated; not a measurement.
{"material": "amorphous Ba₀.₆Ti₀.₄O₁.₄ on 4H-SiC", "family": "amorphous insulators on GaN and silicon carbide", "design": {"channel": "4H-SiC", "host": "Ba", "guest": "Ti", "share": 0.4, "nitrogen": 0}, "what": "one cell of amorphous Ba₀.₆Ti₀.₄O₁.₄", "formula": "Ba24Ti16O56", "method": "Quenched from the melt with the learned potential PET-MAD, which also gave the vibrations, and relaxed with its cell in r²SCAN (our DFT code). The gap with vibrations is from one snapshot, so its difference from the gap at rest is noisy. A gap is at Γ. It passes over one filled level for every 20 anions, and up to as many empty ones that are spread over fewer than ten atoms. The optical permittivity is from r²SCAN in VASP.", "check_against_measurements": {"summary": "Barriers for holes were compared with 18 photoemission values from three groups, mostly of simple oxides on GaN. A change of insulator within one group's values was 0.63 eV off, against 1.03 eV for predicting no change, but among the metal oxides alone it was hardly better than predicting no change. Barriers for electrons failed the same check (1.6 eV off, no better than no change), and oxynitrides, the interface's own dipole and the other properties are unchecked.", "properties": {"barrier for holes": {"bar": "missed, with an error in a change of 0.63 eV, where 0.5 was allowed and predicting no change gives 1.03", "least_change_taken_as_resolved": "0.65 eV"}}, "failed": {"barrier for electrons": "an error in a change of 1.63 eV, against a bar of 0.50 and 1.60 for predicting no change"}}, "known_limit": "Against 12 measured cases on GaN and SiC, ten of this method's conduction edges were within about 0.8 eV, as often high as low. MgO's was about 3 eV too low, and that of an oxide of Al and Ti 1.5 eV too high. So a change in the barrier for electrons between insulators was no better than predicting none.", "caveats": ["By our own rule, a cell is partly crystallised if its cations' strongest Bragg peak is over half a perfect crystal's. Glassy ones have 0.15 to 0.4 of it, and some lie between.", "The hybrid's gaps of these glasses can miss those of real films by about 2 eV either way. Silica's is 9.9 eV against a measured 8.9 (Afanas'ev and Stesmans, 2000), and MgO's barriers on GaN are 2.3 eV for holes and 0.1 for electrons, against a measured 1.2 and 2.8 (Supardan and colleagues, 2019)."], "quench_ps": 13.8, "partly_crystallised": false, "density_g_cm3": 4.444, "optical_permittivity_zz": 3.334, "gap_ev": {"r2scan": 3.58, "hse06": 4.579, "dielectric_dependent_pbe0": 5.759, "dielectric_dependent_pbe0_with_vibrations": 5.454}, "cations": {"Ba": {"anions_around": 6.125, "median_bond_angstrom": 2.731}, "Ti": {"anions_around": 4.312, "median_bond_angstrom": 1.826}}, "largest_force_left_ev_angstrom": 0.353, "structure_from_learned_potential": {"lattice_angstrom": [[12.35, 0.0, 0.0], [0.0, 12.35, 0.0], [0.0, 0.0, 12.35]], "sites_fractional": [["Ba", 0.7846, 0.1469, 0.3611], ["O", 0.8266, 0.598, 0.8612], ["Ba", 0.3459, 0.6466, 0.5532], ["O", 0.2785, 0.0656, 0.6319], ["O", 0.0189, 0.1935, 0.0931], ["O", 0.8821, 0.306, 0.2583], ["Ba", 0.3863, 0.6553, 0.1096], ["Ba", 0.672, 0.5724, 0.7238], ["Ba", 0.2524, 0.2238, 0.031], ["Ba", 0.9742, 0.4514, 0.8519], ["Ba", 0.0397, 0.6247, 0.5902], ["Ti", 0.7934, 0.7487, 0.5236], ["Ti", 0.9535, 0.2845, 0.6304], ["O", 0.0754, 0.9797, 0.6312], ["O", 0.4103, 0.2775, 0.9035], ["O", 0.2274, 0.7995, 0.6517], ["Ti", 0.5165, 0.3853, 0.5538], ["O", 0.915, 0.2513, 0.7661], ["Ba", 0.057, 0.0829, 0.8171], ["O", 0.5399, 0.682, 0.9601], ["O", 0.5183, 0.7904, 0.4963], ["O", 0.7602, 0.7643, 0.3765], ["O", 0.9444, 0.6539, 0.3035], ["O", 0.7291, 0.5531, 0.261], ["Ti", 0.5544, 0.311, 0.9205], ["O", 0.923, 0.8055, 0.5655], ["Ba", 0.1827, 0.87, 0.0213], ["Ti", 0.8105, 0.6752, 0.2566], ["O", 0.0871, 0.4188, 0.1739], ["Ti", 0.9314, 0.951, 0.6106], ["O", 0.4457, 0.4067, 0.4262], ["O", 0.5204, 0.765, 0.2355], ["O", 0.3671, 0.6742, 0.3474], ["O", 0.3035, 0.8325, 0.2051], ["O", 0.5764, 0.4427, 0.8611], ["Ba", 0.7542, 0.1825, 0.0388], ["O", 0.5037, 0.8997, 0.9081], ["O", 0.87, 0.9786, 0.7375], ["O", 0.1975, 0.5948, 0.7432], ["Ti", 0.9676, 0.3301, 0.1452], ["Ba", 0.4746, 0.3506, 0.2301], ["O", 0.1809, 0.6233, 0.0729], ["Ti", 0.401, 0.8176, 0.3129], ["O", 0.9778, 0.427, 0.6257], ["Ba", 0.1533, 0.6302, 0.2998], ["O", 0.7043, 0.7871, 0.6372], ["O", 0.843, 0.2568, 0.5379], ["Ba", 0.2478, 0.0405, 0.2803], ["O", 0.1796, 0.5406, 0.4749], ["O", 0.8635, 0.0361, 0.1969], ["Ti", 0.1834, 0.479, 0.0726], ["O", 0.0816, 0.9674, 0.1814], ["O", 0.5782, 0.1774, 0.3188], ["O", 0.6345, 0.199, 0.869], ["O", 0.9613, 0.981, 0.9834], ["O", 0.3207, 0.7429, 0.8874], ["O", 0.8847, 0.3818, 0.038], ["Ba", 0.8814, 0.7998, 0.8798], ["O", 0.8636, 0.0122, 0.4984], ["O", 0.0837, 0.7784, 0.8447], ["O", 0.0891, 0.2164, 0.6103], ["O", 0.5431, 0.245, 0.5897], ["Ba", 0.4484, 0.0825, 0.4944], ["O", 0.3167, 0.8834, 0.4433], ["Ba", 0.571, 0.6156, 0.3839], ["Ba", 0.6289, 0.8565, 0.0929], ["Ti", 0.1903, 0.8784, 0.5192], ["O", 0.3943, 0.1669, 0.1778], ["Ba", 0.4097, 0.0698, 0.8137], ["Ti", 0.4701, 0.7689, 0.8676], ["O", 0.638, 0.4669, 0.5381], ["Ba", 0.9646, 0.888, 0.3423], ["O", 0.2332, 0.0509, 0.9307], ["Ba", 0.8311, 0.4412, 0.4294], ["Ba", 0.7189, 0.5277, 0.0283], ["Ti", 0.1699, 0.1055, 0.5463], ["O", 0.3232, 0.4523, 0.1123], ["Ba", 0.2412, 0.3683, 0.5316], ["O", 0.4595, 0.9758, 0.2982], ["O", 0.5494, 0.9777, 0.6487], ["O", 0.8171, 0.6133, 0.5488], ["O", 0.1661, 0.4133, 0.9434], ["O", 0.612, 0.0567, 0.119], ["O", 0.4983, 0.7366, 0.722], ["Ti", 0.2056, 0.7325, 0.7834], ["O", 0.7975, 0.7303, 0.1216], ["O", 0.1269, 0.9983, 0.4408], ["O", 0.1189, 0.7778, 0.4506], ["Ba", 0.7145, 0.1439, 0.6859], ["Ti", 0.9801, 0.0455, 0.1123], ["Ba", 0.3569, 0.4767, 0.8394], ["O", 0.4168, 0.4533, 0.6442], ["Ti", 0.5146, 0.0898, 0.2213], ["O", 0.6066, 0.3314, 0.0583], ["O", 0.2494, 0.177, 0.4448], ["Ti", 0.5628, 0.8358, 0.6239]]}, "structure_after_r2scan": {"lattice_angstrom": [[12.212, -0.384, -0.581], [-0.384, 12.468, -0.121], [-0.581, -0.121, 12.208]], "sites_fractional": [["Ba", 0.8, 0.1336, 0.355], ["O", 0.8166, 0.6005, 0.8549], ["Ba", 0.3488, 0.6402, 0.5559], ["O", 0.2787, 0.1115, 0.656], ["O", 0.9975, 0.1752, 0.0785], ["O", 0.8964, 0.2918, 0.2518], ["Ba", 0.3913, 0.6608, 0.104], ["Ba", 0.6526, 0.5717, 0.714], ["Ba", 0.2831, 0.2263, 0.0296], ["Ba", 0.9696, 0.4666, 0.8493], ["Ba", 0.0424, 0.615, 0.5665], ["Ti", 0.8062, 0.7591, 0.5402], ["Ti", 0.9713, 0.2844, 0.6287], ["O", 0.0144, 0.1184, 0.6319], ["O", 0.4033, 0.2725, 0.8789], ["O", 0.2341, 0.7965, 0.6515], ["Ti", 0.5012, 0.373, 0.5391], ["O", 0.9292, 0.2679, 0.7664], ["Ba", 0.0382, 0.1097, 0.85], ["O", 0.5573, 0.6915, 0.9737], ["O", 0.5086, 0.8102, 0.4982], ["O", 0.7761, 0.7556, 0.3848], ["O", 0.9377, 0.5939, 0.3464], ["O", 0.7026, 0.5495, 0.2576], ["Ti", 0.5508, 0.3148, 0.9084], ["O", 0.9419, 0.8128, 0.5964], ["Ba", 0.1734, 0.8692, 0.0165], ["Ti", 0.8173, 0.6494, 0.2815], ["O", 0.1085, 0.3938, 0.1788], ["Ti", 0.9443, 0.977, 0.6019], ["O", 0.402, 0.3155, 0.4302], ["O", 0.521, 0.7873, 0.2423], ["O", 0.3669, 0.6851, 0.3481], ["O", 0.3001, 0.8377, 0.2052], ["O", 0.5999, 0.4382, 0.8539], ["Ba", 0.7367, 0.1867, 0.0535], ["O", 0.5402, 0.9049, 0.9192], ["O", 0.8845, 0.9847, 0.729], ["O", 0.2145, 0.5891, 0.7373], ["Ti", 0.9736, 0.3155, 0.138], ["Ba", 0.5122, 0.3646, 0.2518], ["O", 0.1795, 0.601, 0.0695], ["Ti", 0.4059, 0.8284, 0.3182], ["O", 0.9669, 0.4298, 0.6234], ["Ba", 0.1478, 0.6392, 0.2845], ["O", 0.71, 0.8006, 0.6385], ["O", 0.8512, 0.248, 0.533], ["Ba", 0.2514, 0.0381, 0.2731], ["O", 0.1862, 0.5389, 0.4583], ["O", 0.8475, 0.0068, 0.1794], ["Ti", 0.1957, 0.4606, 0.0737], ["O", 0.071, 0.9612, 0.1841], ["O", 0.6049, 0.1923, 0.3335], ["O", 0.623, 0.1962, 0.872], ["O", 0.956, 0.9566, 0.9741], ["O", 0.3355, 0.7631, 0.8951], ["O", 0.889, 0.3787, 0.0357], ["Ba", 0.8857, 0.797, 0.8275], ["O", 0.8447, 0.9807, 0.4871], ["O", 0.0935, 0.7532, 0.8351], ["O", 0.1309, 0.2831, 0.5957], ["O", 0.5559, 0.2593, 0.6106], ["Ba", 0.4324, 0.1061, 0.5081], ["O", 0.304, 0.9084, 0.4419], ["Ba", 0.5762, 0.6458, 0.3902], ["Ba", 0.6643, 0.8617, 0.1136], ["Ti", 0.1934, 0.8696, 0.5212], ["O", 0.4057, 0.1717, 0.1941], ["Ba", 0.4168, 0.0602, 0.8271], ["Ti", 0.4891, 0.7764, 0.8765], ["O", 0.6056, 0.4542, 0.4712], ["Ba", 0.9543, 0.8801, 0.3361], ["O", 0.2317, 0.0474, 0.9416], ["Ba", 0.8111, 0.4303, 0.441], ["Ba", 0.7218, 0.5321, 0.0223], ["Ti", 0.1569, 0.1335, 0.5703], ["O", 0.3365, 0.4495, 0.1307], ["Ba", 0.1935, 0.3526, 0.3961], ["O", 0.4617, 0.9891, 0.3227], ["O", 0.5534, 0.9911, 0.6572], ["O", 0.8044, 0.6205, 0.5626], ["O", 0.167, 0.3901, 0.9421], ["O", 0.6124, 0.054, 0.1454], ["O", 0.5086, 0.7511, 0.727], ["Ti", 0.219, 0.7245, 0.7838], ["O", 0.8374, 0.7246, 0.1628], ["O", 0.0935, 0.9738, 0.5324], ["O", 0.1129, 0.7761, 0.4334], ["Ba", 0.72, 0.1561, 0.693], ["Ti", 0.9655, 0.0265, 0.1038], ["Ba", 0.2816, 0.3886, 0.7436], ["O", 0.4367, 0.4673, 0.6265], ["Ti", 0.5227, 0.0957, 0.2432], ["O", 0.5963, 0.3323, 0.0554], ["O", 0.1983, 0.1468, 0.4334], ["Ti", 0.5681, 0.8518, 0.6297]]}, "run_times": ["r²SCAN and HSE06 on the channel's crystal in our DFT code (8 atoms): 8 s on 16 vCPUs (Intel Xeon).", "melt, quench and vibrations of the glass with PET-MAD, 6 runs (96 atoms): 1,860 to 1,978 s each on 4 vCPUs (AMD EPYC).", "r²SCAN relaxation of the glass in our DFT code, 6 runs (96 atoms): 281 to 970 s each on 16 vCPUs (AMD EPYC, Intel Xeon).", "levels of the glass in our DFT code, once with HSE06 and twice with dielectric-dependent PBE0, 6 runs (96 atoms): 340 to 769 s each on 16 vCPUs (AMD EPYC, Intel Xeon).", "melt and quench of the insulator on the channel with PET-MAD, 10 runs (269 atoms): 822 to 2,001 s each on 16 vCPUs (AMD EPYC, Intel Xeon).", "r²SCAN relaxation of the stack in our DFT code, 10 runs (365 atoms): 262 to 728 s each on 16 vCPUs (AMD EPYC, Intel Xeon)."]}